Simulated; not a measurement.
{"formula": "Ag2CrO4", "space_group": "Pnma", "property": "a calculation that gave no result", "of": "the gap's shift by zero-point motion and by warming, and its slope", "method": {"name": "the gap with temperature, starting from the crystal as relaxed in r²SCAN", "program": "Our DFT code for the ground state", "settings": {"functional": "r2SCAN"}, "in_general": "Second-order perturbation theory (Allen, Heine and Cardona, non-adiabatic) shifts the ground state's band edges by PBEsol's or r²SCAN's harmonic phonons, corrected for long polar waves. Thermal expansion comes from a learned potential, which relaxes the crystal itself, and its effect from the ground state's method. Anharmonicity, spin–orbit coupling and excitons are omitted. PBE's zero-point shifts mostly lie within 25% of measured ones (Miglio and others, 2020), and slopes are usually too gentle. A run that names no functional takes r²SCAN where the tool allows that for the crystal, and otherwise PBEsol. In our tests on 15 crystals, r²SCAN's zero-point shifts were 40% over measured ones at the median. PBEsol's shifts are ABINIT's or Quantum ESPRESSO 7.5's, with our own pseudopotentials. r²SCAN's are VASP's, from displaced supercells. Our scripts join the sums and work out α, the expansion, supercells' force constants and, outside ABINIT, the longest waves."}, "notes": ["Its times may leave out other runs that it had begun."], "structure": {"cell": {"a": 10.028, "b": 6.942, "c": 5.51}, "sites": [["Ag", "4a", 0, 0, 0], ["Ag", "4c", 0.1355, 0.25, 0.5086], ["Cr", "4c", 0.3176, 0.25, 0.0223], ["O", "4c", 0.1534, 0.25, 0.0782], ["O", "4c", 0.3496, 0.25, 0.729], ["O", "8d", 0.1152, 0.5566, 0.6482]], "relaxed_in": "r²SCAN", "starting_structure": "a measured one from the Crystallography Open Database"}, "notes_on_the_results": {"notes": ["With the supercell and the sums that this cell needs, the gap with temperature in r²SCAN could outlast the 20 hours that a run is given here."]}}